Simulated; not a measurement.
{"material": "amorphous SiO₂/largely crystalline HfO₂ with an oxide layer of 75% Ge and 25% Th", "family": "dipole layers between amorphous silica and largely crystalline hafnia", "design": {"dopant": "Ge", "codopant": "Th", "share": 25}, "added_cations_1e14_per_cm2": {"Ge": 5.44, "Th": 1.81}, "method": "Learned potentials made this structure. NEP89 quenched the two films, and PET-MAD relaxed them, and then, with every mass set to 25 u, melted the middle of the stack at 5000 K, held it at 3200 K for 4.5 ps, cooled it to 1400 K in 9 ps and then to 100 K, and relaxed it. r²SCAN at 500 eV (PAW, Γ point, dipole correction) then relaxed it for up to 12 steps, towards 0.12 eV/Å. Atoms tagged 0 stayed where the potentials put them, and those tagged 2 moved as one body. The undoped stacks' and crystalline oxides' values were calculated beforehand in the DFT code, with the same PAW files. A threshold shift is the vacuum step of a blank, which is the same stack with a layer of HfO₂, less this stack's.", "check_against_measurements": "This method missed its check: for six elements, differences between mean shifts were 0.32 V off, where 0.25 was allowed and predicting no change gives 0.44. That supports a large change's direction, and not its size. The other quantities are unchecked. No measured shift was compared for Ge. No measured shift was compared for Th.", "limits": "There is no silicon channel, gate metal or fixed charge, and the layer was put at the interface by hand. The potentials have no explicit long-range electrostatics. PET-MAD's energies favour large dipoles more than r²SCAN's do, so it probably exaggerates differences between layers. The slab's free faces can set its gap. The melt's height is fixed by an assumed volume for each oxide, which the added thickness mostly repeats.", "note": "This is one small glass. Its step scatters from glass to glass by 0.6 to 1.2 V, depending on the layer, so only the mean of many is a prediction. A state's shares are as the DFT code divides it among the atoms, and another division would give other shares.", "zero_of_the_shifts": "The blank only adds HfO₂ to HfO₂, which should shift nothing, yet its vacuum step lies 0.26 ± 0.05 V from that of the stack with no layer, for an unknown cause. So the zero of these shifts is unsure by about that much, and those from the blank were mostly more negative than the measured ones. This layer's mean shift is negative from the blank and positive from the stack with no layer, so the calculation doesn't show which way it moves a threshold.", "threshold_shift_of_all_cells_V": {"mean": -0.106, "standard_error": 0.07, "cells": 124, "mean_from_the_stack_with_no_layer": 0.166}, "r2SCAN": {"vacuum_step_hafnia_less_silica_eV": -1.525, "slab_gap_eV": 4.104, "highest_filled_state_shares": {"Si": 0.01, "O": 0.92, "Hf": 0.02, "Ge": 0.01, "Th": 0.05}, "lowest_empty_state_shares": {"Si": 0.01, "O": 0.45, "Hf": 0.42, "Ge": 0.1, "Th": 0.01}, "threshold_shift_V": 0.904, "largest_force_left_eV_per_angstrom": 0.08, "dopants": {"Ge": {"effective_coordination_number": 4.06, "oxygen_bond_angstrom": 1.767, "share_of_its_oxygens_on_Si": 0.45, "share_of_its_oxygens_on_Hf": 0.23}, "Th": {"effective_coordination_number": 4.82, "oxygen_bond_angstrom": 2.303, "share_of_its_oxygens_on_Si": 0.27, "share_of_its_oxygens_on_Hf": 0.36}}, "Si_O_Si_bridges": 42, "oxygens_on_one_Si": 12, "O_O_bonds": 0}, "structure_from_the_learned_potentials": {"cell_angstrom": [10.5, 10.5, 30.0], "elements": "Si O O Si Si O O O O Si O O O Si O Si O Si O O O O Si O Si Si Si Si O O Si O O O Si Si Si Si O O O O Si O O O Si O O O O O O O O Si O O O O O O O O O Si O Si O Si O Si O O O Hf O O Hf O Hf Hf Hf O O Hf Hf O Hf O O O Hf O Hf O O O O O Hf Hf O O Hf O Hf O O O O O O Hf Hf O O Hf O O O O O Hf O Hf O O O Hf O Hf O O O Hf Hf O O Hf O O O O Ge O O O O O O O O O Ge Ge Ge O Ge O Th O O Th O Ge O O", "tags": "011110101110101011011100011100110011010010000101001111111101111000100001212211212121211222211211112122212211112111122122121122222212211212112121111111111111111111111111", "positions_angstrom": [[6.169, 8.598, 8.799], [0.535, 0.232, 12.103], [9.406, 3.037, 10.137], [9.842, 10.005, 11.238], [9.316, 6.009, 11.892], [3.147, 6.063, 7.04], [2.738, 5.262, 11.193], [7.966, 6.501, 6.297], [5.483, 8.121, 10.212], [7.582, 9.281, 13.38], [7.798, 5.418, 15.336], [3.481, 0.656, 8.46], [8.505, 4.621, 11.946], [1.668, 5.991, 7.73], [6.485, 8.369, 12.682], [1.436, 3.488, 6.431], [1.754, 8.945, 14.083], [0.418, 1.437, 13.189], [7.749, 8.847, 8.991], [10.291, 6.597, 16.084], [5.106, 1.232, 10.454], [1.74, 7.579, 11.807], [9.06, 3.06, 6.777], [9.16, 4.525, 7.421], [2.323, 1.757, 8.648], [9.117, 3.162, 11.739], [6.828, 6.307, 16.301], [1.62, 6.338, 10.786], [2.502, 4.258, 5.418], [5.231, 5.897, 5.64], [8.857, 7.87, 9.711], [0.142, 5.734, 10.995], [0.892, 1.212, 9.169], [1.892, 6.64, 9.21], [5.244, 7.843, 11.802], [8.075, 1.498, 14.069], [6.396, 6.218, 6.784], [2.624, 8.033, 13.103], [6.425, 4.864, 7.721], [9.197, 1.808, 7.81], [8.083, 8.685, 14.8], [5.918, 7.503, 7.64], [6.14, 3.351, 7.144], [2.119, 2.193, 7.095], [5.834, 2.175, 8.214], [2.973, 2.741, 9.773], [3.899, 4.96, 6.068], [3.962, 8.651, 12.389], [10.445, 3.09, 5.836], [4.702, 3.563, 6.395], [8.806, 9.495, 12.356], [3.348, 1.724, 12.218], [0.069, 2.805, 12.403], [7.657, 7.484, 17.061], [5.05, 6.236, 12.064], [4.08, 2.388, 10.931], [4.853, 3.751, 11.306], [9.168, 0.59, 10.245], [7.493, 2.953, 6.262], [3.137, 6.719, 13.964], [8.394, 7.069, 11.064], [10.139, 8.755, 10.23], [9.713, 1.11, 14.301], [9.209, 6.753, 8.628], [0.376, 6.528, 6.81], [5.028, 0.92, 8.878], [7.072, 0.265, 13.8], [9.854, 1.72, 9.293], [5.696, 10.062, 8.378], [9.309, 6.097, 7.18], [1.32, 4.409, 7.791], [4.054, 4.962, 12.062], [7.355, 10.154, 22.764], [7.374, 9.135, 19.162], [2.101, 2.419, 24.53], [5.605, 3.79, 23.055], [3.845, 8.834, 18.886], [0.265, 0.931, 18.775], [3.857, 6.374, 24.157], [2.082, 8.782, 20.806], [2.105, 3.789, 23.057], [5.485, 10.06, 18.891], [9.104, 9.04, 23.057], [9.044, 1.039, 20.627], [5.608, 5.228, 24.581], [7.332, 2.218, 20.464], [0.374, 7.438, 20.401], [7.354, 7.628, 22.573], [0.357, 6.375, 24.157], [0.352, 7.627, 22.573], [9.105, 7.67, 24.53], [5.509, 8.813, 20.89], [2.157, 10.149, 18.978], [5.607, 10.478, 24.58], [2.139, 4.874, 19.41], [1.656, 1.796, 14.219], [5.79, 6.325, 20.399], [8.814, 6.35, 20.115], [2.102, 7.668, 24.532], [2.106, 0.998, 20.57], [2.104, 9.039, 23.059], [7.357, 6.375, 24.156], [3.85, 7.627, 22.574], [7.34, 3.862, 19.293], [0.355, 1.126, 24.155], [0.355, 10.153, 22.767], [0.39, 2.134, 20.456], [3.754, 6.035, 18.975], [5.716, 1.002, 20.422], [9.108, 9.903, 17.031], [0.351, 2.377, 22.571], [3.757, 3.548, 19.009], [10.352, 3.927, 15.205], [9.292, 4.635, 19.098], [7.324, 7.641, 20.514], [9.105, 10.478, 24.581], [3.848, 2.377, 22.571], [5.444, 4.761, 19.154], [0.357, 4.904, 22.768], [2.106, 10.477, 24.581], [2.07, 3.522, 20.951], [5.602, 2.42, 24.526], [2.088, 6.278, 20.846], [3.838, 7.485, 20.422], [2.108, 5.227, 24.582], [3.855, 1.126, 24.155], [9.102, 2.42, 24.526], [3.855, 4.903, 22.767], [5.603, 7.67, 24.529], [9.105, 3.791, 23.055], [6.325, 5.456, 17.551], [7.356, 1.126, 24.153], [3.854, 10.153, 22.767], [0.454, 5.955, 18.93], [2.473, 2.731, 16.856], [5.604, 9.041, 23.056], [3.889, 2.099, 20.413], [7.35, 2.379, 22.57], [5.511, 3.493, 20.939], [9.201, 10.092, 19.145], [9.106, 5.228, 24.581], [9.215, 8.788, 20.905], [7.356, 4.906, 22.765], [7.538, 1.271, 18.474], [4.123, 3.157, 16.46], [6.121, 9.894, 16.945], [8.075, 2.276, 12.643], [9.69, 6.342, 13.433], [1.676, 10.374, 16.994], [3.864, 4.859, 16.203], [0.553, 3.464, 18.841], [2.756, 7.445, 16.555], [8.894, 3.406, 17.412], [5.641, 2.905, 17.376], [3.828, 6.502, 15.588], [9.546, 5.473, 15.004], [3.241, 2.523, 13.742], [3.858, 0.838, 18.745], [7.614, 9.129, 16.472], [7.631, 2.126, 15.483], [0.446, 2.215, 16.58], [9.311, 3.599, 20.85], [4.378, 2.183, 15.005], [0.843, 8.502, 16.094], [5.542, 6.921, 15.488], [7.38, 2.501, 17.194], [3.515, 4.23, 13.441], [0.372, 8.79, 18.857]]}, "structure_after_r2SCAN": {"cell_angstrom": [10.5, 10.5, 30.0], "elements": "Si O O Si Si O O O O Si O O O Si O Si O Si O O O O Si O Si Si Si Si O O Si O O O Si Si Si Si O O O O Si O O O Si O O O O O O O O Si O O O O O O O O O Si O Si O Si O Si O O O Hf O O Hf O Hf Hf Hf O O Hf Hf O Hf O O O Hf O Hf O O O O O Hf Hf O O Hf O Hf O O O O O O Hf Hf O O Hf O O O O O Hf O Hf O O O Hf O Hf O O O Hf Hf O O Hf O O O O Ge O O O O O O O O O Ge Ge Ge O Ge O Th O O Th O Ge O O", "tags": "011110101110101011011100011100110011010010000101001111111101111000100001212211212121211222211211112122212211112111122122121122222212211212112121111111111111111111111111", "positions_angstrom": [[6.169, 8.598, 8.799], [0.599, 0.325, 12.007], [9.424, 3.095, 10.057], [9.892, 10.048, 11.201], [9.354, 6.135, 11.872], [3.147, 6.063, 7.04], [2.769, 5.349, 11.232], [7.966, 6.501, 6.297], [5.468, 8.133, 10.197], [7.612, 9.397, 13.307], [7.7, 5.797, 15.059], [3.481, 0.656, 8.46], [8.579, 4.732, 11.962], [1.668, 5.991, 7.73], [6.522, 8.486, 12.61], [1.436, 3.488, 6.431], [1.72, 9.111, 13.972], [0.483, 1.548, 13.072], [7.749, 8.847, 8.991], [10.116, 6.814, 16.112], [5.102, 1.255, 10.451], [1.751, 7.724, 11.7], [9.06, 3.06, 6.777], [9.16, 4.525, 7.421], [2.323, 1.757, 8.648], [9.175, 3.286, 11.65], [6.703, 6.589, 16.069], [1.651, 6.404, 10.788], [2.502, 4.258, 5.418], [5.231, 5.897, 5.64], [8.884, 7.909, 9.678], [0.177, 5.802, 11.0], [0.892, 1.212, 9.169], [1.892, 6.64, 9.21], [5.26, 7.906, 11.799], [8.112, 1.631, 13.914], [6.396, 6.218, 6.784], [2.59, 8.159, 13.029], [6.425, 4.864, 7.721], [9.197, 1.808, 7.81], [8.069, 8.842, 14.754], [5.918, 7.503, 7.64], [6.14, 3.351, 7.144], [2.119, 2.193, 7.095], [5.834, 2.175, 8.214], [2.959, 2.725, 9.801], [3.899, 4.96, 6.068], [3.985, 8.719, 12.383], [10.445, 3.09, 5.836], [4.702, 3.563, 6.395], [8.902, 9.54, 12.357], [3.466, 1.807, 12.303], [0.131, 2.907, 12.282], [7.396, 7.762, 16.988], [5.098, 6.305, 12.092], [4.103, 2.427, 10.946], [4.864, 3.819, 11.244], [9.146, 0.625, 10.251], [7.493, 2.953, 6.262], [2.978, 6.807, 13.883], [8.406, 7.147, 11.032], [10.165, 8.814, 10.168], [9.742, 1.236, 14.158], [9.209, 6.753, 8.628], [0.376, 6.528, 6.81], [5.028, 0.92, 8.878], [7.106, 0.399, 13.678], [9.854, 1.72, 9.293], [5.696, 10.062, 8.378], [9.309, 6.097, 7.18], [1.32, 4.409, 7.791], [4.11, 5.027, 12.052], [7.379, 10.596, 22.516], [7.386, 9.56, 18.938], [2.126, 2.861, 24.282], [5.63, 4.232, 22.806], [3.846, 9.207, 18.642], [0.276, 1.315, 18.559], [3.881, 6.816, 23.909], [2.107, 9.21, 20.576], [2.129, 4.231, 22.809], [5.468, 10.442, 18.69], [9.128, 9.482, 22.809], [9.084, 1.469, 20.454], [5.632, 5.67, 24.333], [7.379, 2.638, 20.229], [0.378, 7.842, 20.175], [7.378, 8.07, 22.325], [0.381, 6.817, 23.909], [0.376, 8.069, 22.325], [9.129, 8.112, 24.282], [5.518, 9.248, 20.644], [2.149, 10.537, 18.733], [5.631, 10.921, 24.332], [2.132, 5.298, 19.121], [1.656, 1.959, 14.146], [5.834, 6.765, 20.114], [8.857, 6.794, 19.9], [2.126, 8.111, 24.284], [2.117, 1.428, 20.33], [2.128, 9.481, 22.81], [7.381, 6.817, 23.908], [3.874, 8.069, 22.326], [7.378, 4.348, 19.202], [0.379, 1.568, 23.907], [0.379, 10.595, 22.519], [0.403, 2.571, 20.213], [3.794, 6.398, 18.788], [5.742, 1.438, 20.153], [9.094, 10.16, 16.86], [0.375, 2.819, 22.323], [3.76, 3.88, 18.627], [10.271, 4.203, 14.986], [9.299, 5.076, 18.836], [7.354, 8.058, 20.269], [9.129, 10.92, 24.332], [3.873, 2.819, 22.323], [5.467, 5.148, 18.94], [0.381, 5.346, 22.519], [2.13, 10.92, 24.333], [2.135, 3.962, 20.672], [5.626, 2.862, 24.278], [2.105, 6.699, 20.585], [3.851, 7.888, 20.186], [2.132, 5.669, 24.334], [3.88, 1.568, 23.907], [9.126, 2.862, 24.278], [3.88, 5.346, 22.519], [5.627, 8.112, 24.28], [9.13, 4.233, 22.807], [6.27, 5.597, 17.234], [7.38, 1.569, 23.905], [3.878, 10.595, 22.519], [0.47, 6.377, 18.724], [2.291, 2.931, 16.747], [5.629, 9.483, 22.808], [3.894, 2.493, 20.169], [7.375, 2.821, 22.322], [5.455, 3.91, 20.685], [9.21, 10.514, 18.956], [9.13, 5.671, 24.332], [9.225, 9.228, 20.681], [7.38, 5.348, 22.517], [7.721, 1.682, 18.285], [3.99, 3.377, 16.632], [6.13, 10.303, 16.763], [8.109, 2.377, 12.489], [9.728, 6.609, 13.366], [1.642, 10.616, 16.784], [3.676, 5.065, 16.208], [0.509, 3.881, 18.595], [2.594, 7.62, 16.454], [8.795, 3.875, 17.173], [5.676, 3.113, 17.317], [3.673, 6.661, 15.501], [9.47, 5.753, 14.914], [3.307, 2.641, 13.815], [3.855, 1.22, 18.506], [7.567, 9.4, 16.378], [7.727, 2.336, 15.312], [0.302, 2.502, 16.361], [9.364, 4.043, 20.62], [4.331, 2.362, 15.174], [0.746, 8.752, 15.974], [5.365, 7.149, 15.315], [7.374, 2.839, 16.964], [3.635, 4.326, 13.456], [0.369, 9.173, 18.648]]}, "run_times": ["melt and quench of 2 cells with the learned potential PET-MAD, 64 runs (168 atoms): 2,076 to 5,942 s each on 4 vCPUs (AMD EPYC, Intel Xeon).", "r²SCAN relaxation, 127 runs (168 atoms): 163 to 1,431 s each on 16 vCPUs (AMD EPYC, Intel Xeon).", "HSE06 single point, 4 runs (168 atoms): 518 to 877 s each on 16 vCPUs (AMD EPYC, Intel Xeon)."]}